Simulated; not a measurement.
{"formula": "Fe3Sb2O4Br4", "space_group": "Cmce", "property": "magnetic ordering temperature, exchange couplings and magnons", "method": {"name": "r²SCAN+U+rVV10 (U = 2.5 eV on Fe) fit to collinear orders' energies, with a classical Monte Carlo", "program": "The DFT code and UppASD 6.0.2", "known_error": "On oxides and fluorides with a U it was mostly too low, and came within a quarter of the measured ordering temperature for 7 of 9 in our first test but only 1 of 11 in a second, where it gave 0.1 to 2 times the measured one, and it was far too high for a ferromagnetic iodide."}, "notes": ["These values belong to the calculated collinear order, which may well not be the real one, and another order would have others.", "The couplings are from the energies of collinear orders, with the relaxed crystal held. 18 runs were made, in cells of up to 52 atoms. The k-meshes have 8 to 16 points.", "The model leaves out anisotropy, which can hold a collinear order against a small gain.", "The Curie–Weiss temperature is much rougher than an ordering temperature, and can have the wrong sign where couplings compete.", "A coupling's neighbours are the number of such pairs that an atom of its first site has, on average.", "With the same couplings, quantum spins S would have mean-field and Curie–Weiss temperatures (S + 1)/S times as large as these classical ones.", "With a U the couplings and magnons may still be too strong. Classical spins order too low, which can hide that in the temperature.", "An element's sites are numbered as they come in the structure.", "The values leave out spin–orbit coupling.", "The remaining notes are on the crystal's structure and ground state.", "In our tests on oxides, the gap in r²SCAN with a U missed measured ones by 0.5 eV on average, and was about as often too wide as too narrow.", "r²SCAN+U+rVV10 can choose the wrong magnetic order, or give one to a crystal that really has none."], "caution": "Some of these results are doubtful; see the notes after them.", "values": {"neel_temperature_K": null, "mean_field_temperature_K": null, "curie_weiss_temperature_K": -21, "model_keeps_the_order": false, "magnon_bandwidth_meV": null, "mean_spins_with_what_they_induce_μB": {"Fe1": 4.0, "Fe2": 4.0}, "chief_couplings": [{"pair": "Fe2–Fe2", "distance_Å": 3.15, "neighbours": 2, "spins": "opposed", "J_meV": -4.52}, {"pair": "Fe2–Fe2", "distance_Å": 6.16, "neighbours": 2, "spins": "opposed", "J_meV": -0.25}, {"pair": "Fe2–Fe2", "distance_Å": 6.92, "neighbours": 4, "spins": "parallel", "J_meV": -0.13}, {"pair": "Fe1–Fe2", "distance_Å": 3.96, "neighbours": 4, "spins": "half opposed", "J_meV": 0.93}, {"pair": "Fe1–Fe2", "distance_Å": 7.2, "neighbours": 4, "spins": "half opposed", "J_meV": -0.19}, {"pair": "Fe1–Fe1", "distance_Å": 6.3, "neighbours": 2, "spins": "parallel", "J_meV": -1.05}]}, "structure": {"cell": {"a": 6.302, "b": 12.322, "c": 14.526}, "sites": [["Fe", "4a", 0, 0, 0], ["Fe", "8e", 0.25, 0.012, 0.25], ["Sb", "8f", 0, 0.1144, 0.4458], ["O", "8d", 0.3052, 0, 0], ["O", "8f", 0, 0.0417, 0.3262], ["Br", "8f", 0, 0.1255, 0.8395], ["Br", "8f", 0, 0.1669, 0.122]], "relaxed_in": "r²SCAN+U+rVV10 (U = 2.5 eV on Fe)", "starting_structure": "a measured one from the Crystallography Open Database"}, "ground_state": {"method": "r²SCAN+U+rVV10", "program": "dft", "energy_above_hull_meV_per_atom": 0, "magnetic_order": "antiferromagnetic"}, "notes_on_the_results": {"notes": ["They are fitted to E = −Σ J e·e over pairs of unit vectors, so a positive J favours parallel spins. There are 11 couplings, out to 7.4 Å, which take in those of longer bonds. Of the couplings, 5 are too small to tell from none, and taken as none. The fit misses the energies by 0.21 meV per spin, where those energies span 8.1 meV per spin. With only 7 of the couplings it misses by 0.32, so the others may be standing in for something else, and the results are rough.", "All of one atom's couplings add up to: Fe1 −2.10, Fe2 +9.01 meV. In such a sum each counts as positive where it favours this order. In the model, parallel spins lie 5.4 meV per spin above this order, with the structure held.", "Cooled in UppASD, the model ends in a spiral or canted state, 0.82 meV per spin below this order. That gain is 23.5% of the cooled state's energy. In that state the Fe1–Fe2 pairs at 3.96 Å that are opposed in this order have a mean cosine of +0.13, and the Fe1–Fe1 pairs at 6.30 Å that are parallel in this order have a mean cosine of −1.00.", "In a classical Monte Carlo (UppASD) the cooled state orders at 2.5 K, against 35 K in mean field. Since that state isn't the collinear order that was calculated, neither of its temperatures is given as a value. In two directions or three the order has next to no stiffness against a slow twist, since its couplings are weak there, or cancel. The Monte Carlo's figure then rests on what little holds the order together, and on the shape of the sample that was simulated, so it isn't given as a value. Whether and where the real crystal orders would also depend on quantum fluctuations and on the anisotropy, which is left out."]}, "run_times": {"this_property": ["r²SCAN+U+rVV10 single point, 16 runs (spin-polarised): from 20 s (26 atoms, 16 k-points) to 75 s (52 atoms, 8 k-points) on 16 vCPUs, summing to 9.9 min.", "r²SCAN+U+rVV10 single point, 2 runs (26 atoms, 16 k-points, spin-polarised): 50 to 51 s each on 4 vCPUs (AMD EPYC).", "UppASD, classical Heisenberg Monte Carlo temperature scan with the model's ground state (6 spins and 34 couplings per cell, supercells of some thousands of spins): 20 s on 16 vCPUs (Intel Xeon).", "Together these used 2.8 vCPU-hours."]}}